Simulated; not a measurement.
{"formula": "FrCaPS4", "space_group": "P2_1/m", "property": "refractive index and optical absorption", "method": {"name": "r²SCAN+rVV10 by independent particles, moved to HSE06's gap, without excitons, local fields, phonons or spin–orbit coupling", "program": "dft", "known_error": "In our tests on 54 crystals with direct gaps over 1.2 eV, it missed the refractive index measured below the gap by 3% on average, while Abbe numbers were about a quarter too high, and absorption near the edge was often only half the measured."}, "notes": ["The onsets share the error of HSE06's gap. In our tests on 150 semiconductors to which it gave 1 to 4 eV, HSE06 missed the measured gap by 0.3 eV on average, and was up to about 1 eV too narrow in ionic ones.", "Coordinates of k are in the reciprocal axes of the conventional cell.", "The remaining notes are on the crystal's structure and ground state.", "Nearly all the compounds of Fr from which the hull is built are copies of like elements' compounds, so a missing competing phase is likelier than usual.", "The gap in r²SCAN+rVV10 is typically 20 to 30% too narrow, by our tests."], "values": {"refractive_index_at_long_wavelengths": 2.07, "electronic_permittivity": 4.28, "refractive_index_at_589_nm": 2.13, "refractive_index_at_589_nm_by_polarisation": {"at 48° from c": 2.11, "along b": 2.13, "at 28° from a": 2.16}, "birefringence_at_long_wavelengths": 0.039, "birefringence_at_589_nm": 0.047, "abbe_number": 23, "onset_of_direct_absorption_at_1_per_μm_eV": 4.17, "onset_above_band_gap_eV": 0.46, "onset_of_direct_absorption_at_10_per_μm_eV": 4.61, "direct_absorption_at_589_nm_per_μm": 0, "efficiency_of_an_ideal_solar_cell_0.5_μm_thick_by_direct_absorption_percent": 0.0}, "structure": {"cell": {"a": 6.322, "b": 6.756, "c": 9.515, "beta": 109.97}, "sites": [["Fr", "2e", 0.2103, 0.25, 0.4289], ["Ca", "2e", 0.2713, 0.25, 0.9599], ["P", "2e", 0.6933, 0.25, 0.8296], ["S", "2e", 0.884, 0.25, 0.6952], ["S", "2e", 0.8895, 0.25, 0.0497], ["S", "4f", 0.5136, 0.5069, 0.2088]], "relaxed_in": "r²SCAN+rVV10", "starting_structure": "a guess, made by putting other elements into another crystal's structure, with its cell estimated from like compounds, by learned potentials and a fit to DFT's volumes"}, "ground_state": {"method": "r²SCAN+rVV10", "program": "dft", "energy_above_hull_meV_per_atom": 0, "magnetic_order": "none"}, "notes_on_the_results": {"notes": ["Every transition is moved up by 0.74 eV, which makes the least direct gap 3.81 eV, as in HSE06. The band gap in HSE06 is 3.71 eV, and without phonons nothing is absorbed between the two.", "The transition across r²SCAN+rVV10's least direct gap, at the zone-boundary point k = (0.5, 0, 0), is forbidden or nearly so: its Kane energy 2|p|²/m is under 0.01 eV. The first transition at that point whose mean Kane energy is 1 eV or more lies 1.27 eV higher.", "Direct absorption that is under 1 per μm, but can still matter in a thick piece, begins at the least direct gap of 3.81 eV.", "Some polarisation reaches 1 per μm at 4.07 eV, and at 4.45 eV all of them do, a spread of 0.38 eV. The first polarisation lies along b and the last at 49° from c, 90° apart.", "Up to 11 eV, the mean ε₂, smoothed by 0.1 eV, has peaks of 6.3 at 7.4 eV and 6.8 at 8.8 eV."]}, "run_times": {"this_property": ["HSE06 single point with band energies (14 atoms, 24 k-points, bands at 4 k-points): 27 s on 16 vCPUs (Intel Xeon).", "r²SCAN+rVV10 single point with independent-particle optics, 2 runs (14 atoms, 54 k-points): 64 s (1 k-point for the optics, 40 empty bands) and 13 min (79 empty bands, k·p interpolation between the k-points) on 4 vCPUs (Intel Xeon).", "Together these used 64 vCPU-minutes."]}}